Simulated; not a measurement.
{"formula": "Y3In", "space_group": "P6_3/mmc", "property": "Bader charges", "method": {"name": "r²SCAN, with Bader's analysis of the density", "program": "our DFT code", "known_error": "In our tests on over 100 crystals, our DFT code's and VASP's mean charges of an element differed by 0.01 e in the median, and by about 0.3 e at most, in perchlorates, where our DFT code's match a calculation with all the electrons."}, "notes": ["A Bader charge is not an oxidation state: in a salt it's usually smaller, and in an alloy it also counts how the atoms share the space.", "Our own script averages the atoms' charges, and gives any maximum of the density on a bond between two like atoms of a non-metal or metalloid to those atoms.", "Electrons between the atoms, as in an electride, count as an atom's unless the density has a maximum there.", "The remaining notes are on the crystal's structure and ground state.", "r²SCAN can give a metal moments that are too large, or that the real one lacks, and can choose the wrong order."], "caution": "The crystal's structure or ground state is in some doubt; see the notes after the results.", "values": {"mean_charges_e": {"Y": 0.87, "In": -2.36}, "mean_basin_volumes_Å3": {"Y": 23.3, "In": 44.3}, "electrons_outside_the_atoms_per_formula_unit": 0.27}, "structure": {"cell": {"a": 6.908, "c": 5.647}, "sites": [["Y", "6h", 0.8287, 0.6574, 0.25], ["In", "2c", "1/3", "2/3", 0.25]], "relaxed_in": "r²SCAN", "starting_structure": "a calculated one from the Materials Project"}, "ground_state": {"method": "r²SCAN", "program": "our DFT code", "energy_above_hull_meV_per_atom": 20, "magnetic_order": "ferromagnetic"}, "notes_on_the_results": {"notes": ["The density has maxima away from the nuclei, whose 0.27 electrons per formula unit belong to no atom.", "The basins leave out 2% of the cell, where the density is under 0.001 electrons per bohr³ or belongs to no atom.", "The remaining notes are on the crystal's structure and ground state.", "Learned potentials relaxed some other structures of this formula and put them higher, and DFT didn't calculate them, so one may still be lower."]}, "run_times": {"this_property": ["Our DFT code, r²SCAN single point with Bader charges (8 atoms, 576 k-points, spin-polarised): 79 s on 4 vCPUs (AMD EPYC)."]}}